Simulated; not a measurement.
{"formula": "ErAgS2", "space_group": "I4_1md", "property": "band gap under pressure", "method": {"name": "r²SCAN, from cells of slightly less and more volume with the shape and atoms relaxed, at 0 K", "program": "our DFT code", "known_error": "In our tests of r²SCAN on nine mostly stiff crystals without moments, the gap's dE/d ln V was on average 1.0 eV from the measured one and its dE/dP 7 meV per GPa, though a soft crystal's error per GPa can be many times that; none of those tests used our PAW files with 4f in the core."}, "notes": ["With 4f held in the core, the band edges are those of the other electrons, and the real crystal may have a 4f level between them.", "The remaining notes are on the crystal's structure and ground state.", "A real form can lie above another if it is made at high pressure or temperature. DFT can also misrank two forms, as r²SCAN puts rutile above anatase, and hcp Co above bcc.", "Er is calculated as trivalent, with its 4f electrons held in the core, so their moment and levels are left out. Its PAW file is pslibrary's, regenerated with an added f projector that was set by agreement with VASP.", "r²SCAN puts Cu's and Ag's filled d levels too high, so such a compound's gap is typically 0.6 to 1.1 eV too narrow, and can close."], "caution": "Some of these results are doubtful; see the notes after them.", "values": {"gap_slope_with_pressure_meV_per_GPa": 8.3, "gap_slope_with_log_volume_eV": -0.57, "least_direct_gap_slope_with_log_volume_eV": null, "hydrostatic_bulk_modulus_GPa": 68.9}, "structure": {"cell": {"a": 5.374, "c": 11.9}, "sites": [["Ag", "4a", 0, 0, 0], ["Er", "4a", 0, 0, 0.462], ["S", "4a", 0, 0, 0.2318], ["S", "4a", 0, 0, 0.6878]], "relaxed_in": "r²SCAN", "starting_structure": "a calculated one from the Materials Project"}, "ground_state": {"method": "r²SCAN", "program": "our DFT code", "energy_above_hull_meV_per_atom": 18, "band_gap_eV": 1.32, "magnetic_order_without_4f_moments": "none"}, "notes_on_the_results": {"notes": ["With 2% less and more volume (steps of 0.02 in ln V), and the shape and atoms relaxed, the pressure changes by +1.43 and −1.33 GPa, which is a bulk modulus of 68.9 GPa. Each 1% of volume changes a by 0.19% and c by 0.62%.", "The r²SCAN gap changes by +10 meV when squeezed and by −12 meV when stretched, so dE/d ln V is −0.57 eV and dE/dP is 8.3 meV per GPa.", "The least direct gap changes by +98 meV when squeezed and by −82 meV when stretched. Those make no single slope. The squeezed side alone gives a dE/d ln V of −4.89 eV and the stretched side −4.08, and neither counts as a result.", "Its elastic constants didn't settle whether the structure is mechanically stable, and these results are for it with its symmetry kept.", "A slope of under 1 eV in the volume is within the method's error, so even its sign is unsure.", "The remaining notes are on the crystal's structure and ground state.", "The crystal lies 18 meV per atom above another structure of this formula, one built by analogy in space group Pnma."]}, "run_times": {"this_property": ["Our DFT code, r²SCAN relaxation in a fixed cell, 5 runs (8 atoms, 245 k-points): from 14 s (1 step) to 28 s (4 steps) on 4 vCPUs (AMD EPYC), summing to 1.8 min.", "Our DFT code, r²SCAN single point with band energies, 3 runs (8 atoms, 75 k-points, bands at 41 k-points): 12 to 15 s each on 4 vCPUs (AMD EPYC), summing to 39 s.", "Together these used 9.7 vCPU-minutes."]}}